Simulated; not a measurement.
{"formula": "ScTiCu4Al2", "space_group": "P4/mmm", "property": "electric field gradients and quadrupole couplings", "method": {"name": "r²SCAN", "program": "dft", "known_error": "In our tests on 74 crystals, 83 quadrupole couplings of various elements lay typically 10% from the measured ones, and within 25% four times in five, though small ones can be far off."}, "caution": "Some of these results are doubtful; see the notes after them.", "structure": {"cell": {"a": 4.294, "c": 6.054}, "sites": [["Sc", "1a", 0, 0, 0], ["Ti", "1d", 0.5, 0.5, 0.5], ["Cu", "4i", 0, 0.5, 0.2628], ["Al", "1b", 0, 0, 0.5], ["Al", "1c", 0.5, 0.5, 0]], "relaxed_in": "r²SCAN", "starting_structure": "a calculated one from the Open Quantum Materials Database"}, "values": {"sites": null}, "ground_state": {"method": "r²SCAN", "program": "dft", "energy_above_hull_meV_per_atom": 0, "magnetic_order": "none"}, "notes_on_the_results": {"notes": ["The gradients are for atoms at rest. Vzz is the tensor's principal value of largest size, in 10²¹ V/m², and η its asymmetry. C_Q is the size of eQVzz/h, for ⁶³Cu, which has spin 3/2 and Q = −220 mb (Stone, IAEA, INDC(NDS)-0833, 2021). A site's number counts its element's sites in the structure's order. None is given as a value, since a gradient at Cu didn't settle.", "The gradient at Cu didn't settle, since its Vzz of about −0.06 changes by 0.05 on a coarser mesh of k-points.", "Vzz at other sites: Sc −0.12, Ti +0.01, Al1 −0.06, Al2 +0.01.", "At another element's site that isn't called unsure, a coarser mesh of k-points may change the gradient by up to a quarter, or by 0.04 × 10²¹ V/m² where it is small."]}, "run_times": {"this_property": ["r²SCAN single point with electric field gradients (8 atoms, 3,528 k-points): 13 s on 16 vCPUs (Intel Xeon).", "r²SCAN single point with electric field gradients (8 atoms, 1,694 k-points): 18 s on 4 vCPUs (AMD EPYC).", "Together these used 4.7 vCPU-minutes."]}}